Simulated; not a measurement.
{"formula": "AgAu5In", "space_group": "C2/c", "property": "electric field gradients and quadrupole couplings", "method": {"name": "r²SCAN", "program": "dft", "known_error": "These runs use's own PAW data, which differ from the ground state's."}, "notes": ["The gradients are for atoms at rest. Vzz is the tensor's principal value of largest size. A coupling is the size of eQVzz/h, for the isotope's tabulated quadrupole moment Q (Stone, IAEA, INDC(NDS)-0833, 2021). A site's number counts its element's sites in the structure's order.", "Spin–orbit coupling is left out, which can move the gradients at and beside Au and In. In our tests it moved some heavy elements' by next to nothing, and Bi's in Bi₂Se₃ by over half."], "caution": "Some of these results are doubtful; see the notes after them.", "structure": {"cell": {"a": 9.635, "b": 10.844, "c": 5.608, "beta": 112.9}, "sites": [["Ag", "4c", 0.25, 0.25, 0], ["Au", "4e", 0, 0.6116, 0.25], ["Au", "8f", 0.0163, 0.1321, 0.5136], ["Au", "8f", 0.2492, 0.0209, 0.3691], ["In", "4e", 0, 0.3507, 0.25]], "relaxed_in": "r²SCAN", "starting_structure": "a calculated one from the Alexandria database"}, "values": {"sites": {"Ag": {"Vzz_1e21_V_per_m2": 7.76, "asymmetry": 0.69}, "Au1": {"Vzz_1e21_V_per_m2": -10.4, "asymmetry": 0.62, "Vzz_axis": "at 36° to its shortest bond (to Ag)", "isotope": "197Au", "quadrupole_coupling_size_MHz": 137, "highest_NQR_line_MHz": 73.0}, "Au2": {"Vzz_1e21_V_per_m2": -9.34, "asymmetry": 0.88, "Vzz_axis": "at 74° to its shortest bond (to In)", "isotope": "197Au", "quadrupole_coupling_size_MHz": 124, "highest_NQR_line_MHz": 69.3}, "Au3": {"Vzz_1e21_V_per_m2": 12.3, "asymmetry": 0.55, "Vzz_axis": "at 72° to its shortest bond (to Au)", "isotope": "197Au", "quadrupole_coupling_size_MHz": 162, "highest_NQR_line_MHz": 85.3}, "In": {"Vzz_1e21_V_per_m2": 15.1, "asymmetry": 0.15, "isotope": "115In", "quadrupole_coupling_size_MHz": 282, "highest_NQR_line_MHz": 46.9}}}, "ground_state": {"method": "r²SCAN", "program": "dft", "energy_above_hull_meV_per_atom": 60, "magnetic_order": "none"}, "notes_on_the_results": {"notes": ["By Löwdin's projections in the DFT code, Au1's d orbitals hold 9.72 electrons, and dxy + dx²−y² − (dxz + dyz)/2 − dz² is −0.03, with z along the axis of Vzz; Au2's d orbitals hold 9.75 electrons, and dxy + dx²−y² − (dxz + dyz)/2 − dz² is +0.01, with z along the axis of Vzz; Au3's d orbitals hold 9.76 electrons, and dxy + dx²−y² − (dxz + dyz)/2 − dz² is −0.02, with z along the axis of Vzz. These counts move charge from anions to cations, so they compare only between sites with like neighbours, and to about 0.03 electron. A positive imbalance makes Vzz more positive, but uneven p orbitals, which aren't counted, often outweigh it.", "The gradient at Au1, Au2 and Au3 is less sure than the known error says. Those of linear gold(I) were 11 to 38% too small, and those of square-planar gold(III) up to 1.9 mm/s off, most of all where the measured one is near zero.", "At Ag and In, a coarser mesh of k-points may change the gradient by up to a quarter, or by 0.04 × 10²¹ V/m² where it is small.", "Where the asymmetry is near 1, Vzz's sign and axis say little."]}, "run_times": {"this_property": ["r²SCAN single point with electric field gradients (14 atoms, 720 k-points): 44 s on 16 vCPUs (Intel Xeon).", "r²SCAN single point with electric field gradients on a coarser k-mesh as a check (14 atoms, 350 k-points): 56 s on 4 vCPUs (Intel Xeon).", "r²SCAN single point (14 atoms, 350 k-points): 45 s on 16 vCPUs (Intel Xeon).", "Together these used 27 vCPU-minutes."]}}